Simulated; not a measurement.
{"formula": "SnGeTe2", "space_group": "R3m", "property": "doping limits", "method": {"name": "r²SCAN+rVV10 supercells of the charged native defects, at one k-point, corrected for their size, and set against HSE06's band edges", "program": "VASP 6.6.1, with our DFT code for the band edges and the permittivity, and pydefect 0.10.1 for the correction", "known_error": "Where two crystals' limits differed by 0.75 eV or more, the one with the lower value had reached the higher measured carrier density in 26 of 26 p-type pairs, mostly against three oxides, and 36 of 47 n-type ones, and in wide gaps the limits can be too hopeful by 0.7 eV or more."}, "notes": ["A limit is the Fermi level at which the first of these native defects costs nothing, and says nothing of whether a dopant dissolves or is shallow.", "The remaining notes are on the crystal's structure and ground state.", "With spin–orbit coupling a gap in r²SCAN+rVV10 is usually too narrow, so it needn't be nearer the real one than the gap without."], "caution": "The crystal's structure or ground state is in some doubt; see the notes after the results.", "values": {"host_band_gap_eV": 0.28, "p_type_limit_above_valence_band_eV": -0.26, "n_type_limit_below_conduction_band_eV": 0.38, "growth_for_these_limits": "the best for each doping"}, "structure": {"cell": {"a": 4.184, "c": 24.708}, "sites": [["Sn", "3a", 0, 0, 0], ["Ge", "3a", 0, 0, 0.1752], ["Te", "3a", 0, 0, 0.5974], ["Te", "3a", 0, 0, 0.7841]], "relaxed_in": "r²SCAN+rVV10", "starting_structure": "a calculated one from the Alexandria database"}, "ground_state": {"method": "r²SCAN+rVV10", "program": "our DFT code", "energy_above_hull_meV_per_atom": 63, "magnetic_order": "none"}, "notes_on_the_results": {"notes": ["The limits are from vacancies of Sn, Ge and Te; interstitial Sn, Ge and Te; the antisites Te on Ge, Te on Sn, Ge on Sn, Sn on Ge, Ge on Te and Sn on Te. Net charges are in brackets, with any spin. With its electrons paired, each is taken at its usual charges. Unpaired electrons are tried where one of those states has a level for them. A listed state needn't be the defect's stable one anywhere in the gap, and at a high charge may include carriers that the host traps beside it. The supercell has 48 atoms, and its images lie 12.0 Å apart. There, at one mean-value k-point, away from Γ, VASP relaxed 34 defect structures with PBEsol, and then, with r²SCAN+rVV10, each defect's best at each charge that it held. A relaxation stops, often at its first step in the second functional, once it is predicted to gain under 4 meV more in the first or 8 meV in the second, and that gain is counted. One that runs out of steps may have up to 50 meV left. The size correction (after Kumagai and Oba) uses a static permittivity of 23 to 30 by axis.", "Aligned by the mean electrostatic potential, HSE06's valence-band top lies 0.06 eV below r²SCAN+rVV10's, and its conduction-band bottom 0.09 eV above r²SCAN+rVV10's, whose gap is 0.13 eV with the supercell's settings. Spin–orbit coupling is left out, and may narrow that gap by up to a few tenths of an eV. The chemical potentials are bounded by the crystal's competing phases, calculated in our DFT code with r²SCAN+rVV10 at 0 K. Any lower form of its own formula is ignored. These energies put the crystal 63 meV per atom above its competing phases of other formulas, so it is taken as level with them, which narrows the chemical potentials' range or fixes them. No growth is in equilibrium with so unstable a crystal. Its own atoms' chemical potentials are on average 0.06 eV higher than those that are used, and one element's may be many times that, which could shift a limit either way.", "p-type limit: −0.26 eV, counted from the valence-band top into the gap, and so inside the band. Only with the Fermi level there would Sn on Ge (+, spin 1/2) cost nothing. By HSE06's edges that is too near the edge to tell whether p-type doping is hindered. This is with chemical potentials, counted from the elements at 0 K, of −0.57 eV for Sn, −0.14 eV for Ge and 0.00 eV for Te, in equilibrium with elemental Te, solid GeTe from Alexandria and solid SnTe from the Materials Project. The limit depends on how stable solid GeTe really is, for which only a predicted structure was used.", "In that growth, with the Fermi level at the valence-band top, the formation energies, in the order in which the donors would pin it, are 0.26 eV for Sn on Ge (+, spin 1/2), 0.55 eV for Sn on Ge (2+), 1.32 eV for Te on Ge (2+), 1.74 eV for interstitial Ge (2+), 2.03 eV for interstitial Sn (2+), 2.18 eV for the Te vacancy (2+), 1.65 eV for interstitial Ge (+, spin 1/2), 1.98 eV for the Te vacancy (+, spin 1/2) and 1.99 eV for interstitial Sn (+, spin 1/2). Where a defect costs more at a greater charge, by these energies it never takes that charge with the Fermi level in the gap. Sn on Ge (+, spin 1/2) has 6 Te at 2.96 to 3.47 Å, where Ge had 6 Te at 2.81 to 3.26 Å.", "n-type limit: 0.38 eV, counted from the conduction-band bottom into the gap. With the Fermi level there, the Sn vacancy (2−) costs nothing. This is with chemical potentials, counted from the elements at 0 K, of −0.43 eV for Sn, 0.00 eV for Ge and −0.14 eV for Te, in equilibrium with elemental Ge, solid GeTe from Alexandria and solid SnTe from the Materials Project.", "In that growth, with the Fermi level at the conduction-band bottom, the formation energies, in the order in which the acceptors would pin it, are −0.76 eV for the Sn vacancy (2−), −0.68 eV for the Ge vacancy (2−), 0.69 eV for Ge on Te (2−), 0.94 eV for interstitial Te (2−), 1.00 eV for the Te vacancy (2−) and 1.27 eV for Sn on Te (2−). Around the Sn vacancy (2−), its 3 nearest Te (at first 2.96 Å away) move about 0.05 Å inwards.", "Interstitial Ge (4+), interstitial Ge (3+), interstitial Sn (4+), interstitial Sn (3+), Te on Ge (+), Te on Sn (2+), Te on Sn (+), Ge on Sn (2+) and Ge on Sn (+) are left out, since each doesn't hold that charge here, and takes electrons from the valence band or from distant atoms. Whether a defect holds a charge was tested only in PBEsol or r²SCAN, so a state that is left out might be held with the Fermi level between r²SCAN's band edge and HSE06's. The p-type limit lies beyond r²SCAN's own band edge, so such a state could pin the Fermi level sooner. A hole or an electron in a wide orbital that is made of a band's own states is taken to move with that band's edge from r²SCAN to HSE06. The formation energies above include that change, which is 0.11 eV for Te on Ge (2+), 0.11 eV for Sn on Ge (2+) and 0.06 eV for Sn on Ge (+, spin 1/2).", "The remaining notes are on the crystal's structure and ground state.", "Another structure of this formula, one from Alexandria in space group R-3m, lies 27 meV per atom below the crystal.", "In r²SCAN+rVV10, a gap as narrow as this crystal's is often half the real one, or less."]}, "run_times": {"this_property": ["Our DFT code, r²SCAN single point, 2 runs (4 atoms): 3 s (100 k-points) and 6 s (392 k-points) on 4 vCPUs (AMD EPYC).", "Our DFT code, r²SCAN single point with band energies, 6 runs (4 atoms): from 4 s (242 k-points, bands at 9 k-points) to 9 s (242 k-points, bands at 151 k-points) on 4 vCPUs (AMD EPYC), summing to 40 s.", "Our DFT code, HSE06 single point with band energies (4 atoms, 196 k-points, bands at 7 k-points): 1.7 min on 16 vCPUs (AMD EPYC).", "Our DFT code, r²SCAN DFPT Γ-point phonons, permittivity and Born charges with their ground state (4 atoms, 242 k-points, 1,024-point k-mesh for the density and further k-points of its own for the field's response): 35 s on 16 vCPUs (AMD EPYC).", "pydefect, finite-size charge corrections, 49 runs: 2 to 3 s each on 4 vCPUs, summing to 1.9 min.", "Its runs, timed or not, include those on the perfect crystal, and any on an element, but not those behind its hull of competing phases."]}}